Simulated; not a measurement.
{"formula": "C9H16B10O", "space_group": "P-1", "property": "orbital make-up of the electronic states", "method": {"name": "r²SCAN+rVV10, with Löwdin's projections of the states", "program": "our DFT code", "known_error": "In our tests on 61 crystals, our DFT code and VASP agreed within 0.05 eV on a centre and 1 point on a share nine times in ten, but another choice of orbitals often changes a share by 10 to 60% of itself, and typically moves a centre by 0.1 eV, or by 0.3 for an early metal's d and 0.7 for a metal's p."}, "notes": ["Our DFT code projects the states on free atoms' orbitals, made orthogonal by Löwdin's method, and our own script averages over energy, so counts and shares are approximate.", "A shell's centre is the mean energy of the middle 80% of its filled states, over all its element's atoms, and its marks are the means around their 10% and 90% points. Its count includes its share of the bonds, so a formally empty shell has one too.", "What a shell has below the lowest energy that is counted, as in the 2s bands of N, O and F, is left out, so its count can be short.", "Energies are from the valence-band top, and states are counted down to −12 eV. A shell may have gaps between its marks, so its centre is a mean and needn't be a level. Weight in a distant band can pull a mark far out, and the centre too.", "The shares of the highest filled and the lowest empty state are means over any states that are degenerate with them. Those within 0.3 eV can differ, since a flatter band nearby can outweigh that state.", "The rest of the states lies in shells that aren't named, such as most elements' outer s, or in no orbital, as between the atoms.", "The remaining notes are on the crystal's structure and ground state.", "In a crystal of molecules, the gap in r²SCAN+rVV10 was typically 35 to 45% narrower than by G₀W₀ in our tests."], "structure": {"cell": {"a": 6.562, "b": 7.608, "c": 14, "alpha": 82.89, "beta": 89.34, "gamma": 67.32}, "sites": [["C", "2i", 0.0606, 0.3111, 0.0754], ["C", "2i", 0.0507, 0.5645, 0.8599], ["C", "2i", 0.0565, 0.7734, 0.9716], ["C", "2i", 0.0877, 0.6716, 0.6396], ["C", "2i", 0.2202, 0.4597, 0.6653], ["C", "2i", 0.2731, 0.5281, 0.8413], ["C", "2i", 0.2768, 0.7389, 0.9532], ["C", "2i", 0.3539, 0.3832, 0.7743], ["C", "2i", 0.3872, 0.6157, 0.8872], ["H", "2i", 0.0253, 0.1348, 0.9748], ["H", "2i", 0.045, 0.6446, 0.4089], ["H", "2i", 0.0814, 0.289, 0.337], ["H", "2i", 0.0833, 0.7062, 0.5616], ["H", "2i", 0.1115, 0.0057, 0.7542], ["H", "2i", 0.1625, 0.7566, 0.6719], ["H", "2i", 0.2309, 0.2855, 0.0599], ["H", "2i", 0.2296, 0.9194, 0.3915], ["H", "2i", 0.255, 0.8224, 0.1802], ["H", "2i", 0.363, 0.8064, 0.9918], ["H", "2i", 0.3507, 0.1344, 0.9043], ["H", "2i", 0.3532, 0.3933, 0.5041], ["H", "2i", 0.37, 0.9819, 0.5691], ["H", "2i", 0.3825, 0.1561, 0.2358], ["H", "2i", 0.4256, 0.4937, 0.3406], ["H", "2i", 0.4408, 0.4163, 0.1278], ["B", "2i", 0.1198, 0.3407, 0.7577], ["B", "2i", 0.1245, 0.2959, 0.6363], ["B", "2i", 0.2147, 0.1015, 0.7322], ["B", "2i", 0.3607, 0.1617, 0.8194], ["B", "2i", 0.3638, 0.319, 0.5843], ["B", "2i", 0.3659, 0.0887, 0.6248], ["B", "2i", 0.3986, 0.8541, 0.3521], ["B", "2i", 0.4055, 0.8076, 0.2308], ["B", "2i", 0.4889, 0.9915, 0.2619], ["B", "2i", 0.4988, 0.6138, 0.3264], ["O", "2i", 0.0425, 0.535, 0.1878]], "relaxed_in": "r²SCAN+rVV10", "starting_structure": "a measured one from the Crystallography Open Database"}, "values": {"filled_shells": {"C 2p": {"electrons_per_atom": 2.8, "centre_eV": -4.99, "lower_mark_eV": -9.5, "upper_mark_eV": -1.2}, "H 1s": {"electrons_per_atom": 0.8, "centre_eV": -4.36, "lower_mark_eV": -8.4, "upper_mark_eV": -2.2}, "B 2p": {"electrons_per_atom": 2.1, "centre_eV": -3.99, "lower_mark_eV": -8.6, "upper_mark_eV": -2.0}, "O 2p": {"electrons_per_atom": 4.6, "centre_eV": -5.02, "lower_mark_eV": -9.2, "upper_mark_eV": -1.6}}, "shares_within_0.3_eV_of_the_valence_band_top_percent": {"C 2p": 75, "O 2p": 17, "B 2p": 6, "the rest": 1}, "shares_within_0.3_eV_of_the_conduction_band_bottom_percent": {"C 2p": 79, "B 2p": 13, "H 1s": 1, "O 2p": 1, "the rest": 7}, "shares_of_the_highest_filled_state_percent": {"C 2p": 78, "O 2p": 17, "B 2p": 4, "the rest": 1}, "shares_of_the_lowest_empty_state_percent": {"C 2p": 81, "B 2p": 11, "H 1s": 1, "O 2p": 1, "the rest": 6}}, "ground_state": {"method": "r²SCAN+rVV10", "program": "our DFT code", "energy_above_hull_meV_per_atom": 160, "magnetic_order": "none"}, "run_times": {"this_property": ["Our DFT code, r²SCAN+rVV10 single point with density of states (72 atoms, 48 k-points, 288-point k-mesh for the density of states): 3.1 min on 16 vCPUs (Intel Xeon)."]}}